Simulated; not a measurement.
{"formula": "NaNbO3", "space_group": "Pbcm", "property": "spin–orbit splittings at the band edges", "method": {"name": "r²SCAN with spin–orbit coupling", "program": "dft", "known_error": "In our tests on 11 semiconductors with no atom heavier than tellurium, r²SCAN's split-off energies were typically 5% under the measured ones (in Carrier and Wei, arXiv:cond-mat/0403409), while its gaps are usually too narrow, and its spin splittings have had only one test against measurement (Sakano et al., arXiv:1205.3005)."}, "notes": ["The bands, and so the gap, were made self-consistent with spin–orbit coupling, with no atom moved.", "The crystal has an inversion, which with time reversal keeps every level twofold, so no band's spins are split.", "Coordinates of k are in the reciprocal axes of the conventional cell.", "The remaining notes are on the crystal's structure and ground state.", "The gap in r²SCAN is typically 20 to 30% too narrow, by our tests."], "values": {"r²SCAN_gap_without_the_coupling_eV": 2.91, "r²SCAN_gap_with_the_coupling_eV": 2.89, "valence_top_at": "zone-boundary point k = (0.5, 0.5, 0)", "conduction_bottom_at": "Γ", "valence_spin_splitting_meV": 0, "valence_spin_splitting_coefficient_α_eV_Å": 0, "conduction_spin_splitting_meV": 0, "conduction_spin_splitting_coefficient_α_eV_Å": 0}, "measured": ["Measured: band gap 3.26 eV.", "Measured: band gap 3.28 eV (approximate).", "Measured: band gap 3.4 eV (photoconductivity)."], "structure": {"cell": {"a": 5.503, "b": 5.579, "c": 15.452}, "sites": [["Na", "4c", 0.2582, 0.25, 0], ["Na", "4d", 0.2598, 0.2034, 0.25], ["Nb", "8e", 0.2438, 0.724, 0.1252], ["O", "4c", 0.6827, 0.25, 0], ["O", "4d", 0.1812, 0.7752, 0.25], ["O", "8e", 0.0411, 0.0449, 0.1079], ["O", "8e", 0.4579, 0.0337, 0.6428]], "relaxed_in": "r²SCAN", "starting_structure": "a measured one from the Crystallography Open Database"}, "ground_state": {"method": "r²SCAN", "program": "dft", "energy_above_hull_meV_per_atom": 0, "magnetic_order": "none"}, "notes_on_the_results": {"notes": ["Without the coupling, neither edge is a threefold level that lies clear of the other bands, so no split-off energy is given."]}, "run_times": {"this_property": ["r²SCAN+SOC single point with band energies (40 atoms, 18 k-points, with a search for the band edges over many further k-points): 30 s on 16 vCPUs (AMD EPYC)."]}}